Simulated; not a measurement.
{"material": "HfS₃ on MoSi₂N₄", "family": "stacked monolayers of unlike semiconductors", "design": {"first": "MoSi2N4", "second": "HfS3"}, "what": "The band offsets of one monolayer on another. The barrier for an electron is the second sheet's conduction edge less the first's, and for a hole the first's valence edge less the second's. Where a sheet's two faces are of different elements, the one named last faces the other sheet. A polar sheet's free structure may be given either way up. No sheet's stability was tested. Structures are Cartesian, in Å.", "method": "Each free sheet is relaxed in r²SCAN+rVV10 within its structure type, after a rough relaxation in PBEsol. Its band edges against the vacuum are HSE06's, with r²SCAN's shift by spin–orbit coupling. A slightly strained common cell, relaxed in r²SCAN+rVV10, adds the dipole that joining makes. It stands for a twisted or incommensurate stack, on which the spacing and binding depend. The sheets' mixing of states and screening of each other are left out, as are excitons, and an alloy is one ordered cell. All is in VASP, without spin polarisation.", "check_against_measurements": {"summary": "No barrier for electrons was scored against a measurement in this family. Five between dichalcogenides of Mo, W or Pt were missed by 0.07 eV on average (Baranowski 2017, Li 2021, Catanzaro 2023, Zhao 2024, Zhang 2025). The one that was found for another sheet, from MoS₂ into BN, is converted from two measurements for holes that disagree (Xing 2020, Huberich 2026), and the calculation is 1.3 eV under their mean. The barrier for holes failed its check, mostly through doubtful measurements that it missed by up to 2.8 eV, as from WSe₂ into SnS₂ (Zribi 2019). It was 0.4 to 0.5 eV too small into BN from three dichalcogenides (Ulstrup 2019, Sushko 2020, Magorrian 2022), and 0.4 too large from MoSe₂ into PbI₂ (Xiao 2020). From WS₂ into GaS it is 0.97 eV, against 0.58 for stoichiometric GaS and 0.92 for a sulphur-poor film (Lu 2021). The least change below is a guess from those misses. No binding energy was checked.", "properties": {"barrier for electrons": {"bar": "unchecked", "least_change_taken_as_resolved": "0.6 eV"}}, "failed": {"barrier for holes": "an error in a change of 1.12 eV, against a bar of 0.35 and 1.07 for predicting no change, mostly through three doubtful measurements among nine"}}, "caution": "Some of these results are doubtful; see the notes after them.", "first": {"name": "MoSi2N4", "formula": "MoSi2N4", "structure_type": "seven planes, like MoSi₂N₄", "edges_against_the_facing_vacuum_eV": {"r2SCAN": {"valence": -5.444, "conduction": -3.516}, "HSE06": {"valence": -5.892, "conduction": -3.493}, "HSE06_with_spin_orbit_shift": {"valence": -5.893, "conduction": -3.497}}, "edges_in_this_cell's_zone": ["Γ", "K"], "gap_eV": 2.396, "least_direct_gap_eV": 2.538, "vacuum_rise_from_far_to_facing_side_eV": -0.0, "before_relaxing": {"symbols": ["N", "Si", "N", "Mo", "N", "Si", "N"], "cell": [[2.9484, 0.0, 0.0], [-1.4742, 2.553389, 0.0], [0.0, 0.0, 21.283563]], "positions": [[1.4742, 0.85113, 7.0], [0.0, 1.70226, 7.643982], [0.0, 1.70226, 9.463982], [0.0, 0.0, 10.641782], [0.0, 1.70226, 11.819581], [0.0, 1.70226, 13.639581], [1.4742, 0.85113, 14.283563]]}, "relaxed": {"symbols": ["N", "Si", "N", "Mo", "N", "Si", "N"], "cell": [[2.891217, 0.0, 0.0], [-1.445609, 2.503867, 0.0], [0.0, 0.0, 20.957404]], "positions": [[1.445609, 0.834622, 7.0], [0.0, 1.669245, 7.495911], [0.0, 1.669245, 9.231317], [0.0, -0.0, 10.478702], [0.0, 1.669245, 11.726088], [0.0, 1.669245, 13.461494], [1.445609, 0.834622, 13.957404]]}}, "second": {"name": "HfS3", "formula": "HfS3", "structure_type": "chains of trigonal prisms, like ZrSe₃", "edges_against_the_facing_vacuum_eV": {"r2SCAN": {"valence": -6.212, "conduction": -4.74}, "HSE06": {"valence": -6.55, "conduction": -4.603}, "HSE06_with_spin_orbit_shift": {"valence": -6.542, "conduction": -4.604}}, "edges_in_this_cell's_zone": ["0.25 Å⁻¹ from Γ", "Γ"], "gap_eV": 1.937, "least_direct_gap_eV": 1.941, "vacuum_rise_from_far_to_facing_side_eV": 0.0, "before_relaxing": {"symbols": ["Hf", "Hf", "S", "S", "S", "S", "S", "S"], "cell": [[3.627681, 0.0, 0.0], [0.0, 5.182528, 0.0], [0.0, 0.0, 19.890601]], "positions": [[2.720761, 0.718521, 11.319666], [0.90692, 3.279243, 8.570935], [0.90692, 4.841576, 12.849191], [0.90692, 0.702165, 9.474437], [2.720761, 3.295599, 10.416165], [0.90692, 1.742153, 12.890601], [2.720761, 2.255611, 7.0], [2.720761, 4.338716, 7.041411]]}, "relaxed": {"symbols": ["Hf", "Hf", "S", "S", "S", "S", "S", "S"], "cell": [[3.589597, 0.0, 0.0], [0.0, 5.108571, 0.0], [0.0, 0.0, 19.871308]], "positions": [[2.692198, 0.693097, 11.312253], [0.897399, 3.247617, 8.559054], [0.897399, 4.76112, 12.862485], [0.897399, 0.693672, 9.459936], [2.692198, 3.247043, 10.411372], [0.897399, 1.72512, 12.871308], [2.692198, 2.215595, 7.0], [2.692198, 4.288166, 7.008822]]}}, "alignment": "type II, with electrons in HfS₃ and holes in MoSi₂N₄, 1.35 eV apart", "barriers_from_first_into_second_eV": {"electron": -1.046, "hole": 0.587}, "stack": {"principal_strains": [[0.0199, 0.0078], [-0.0076, -0.0188]], "spacing_A": 3.292, "rigid_binding_meV_per_A2": 19.5, "rise_of_second_sheet_by_the_dipole_eV": 0.062, "before_relaxing": {"symbols": ["N", "Si", "N", "Mo", "N", "Si", "N", "N", "Si", "N", "Mo", "N", "Si", "N", "N", "Si", "N", "Mo", "N", "Si", "N", "N", "Si", "N", "Mo", "N", "Si", "N", "N", "Si", "N", "Mo", "N", "Si", "N", "N", "Si", "N", "Mo", "N", "Si", "N", "N", "Si", "N", "Mo", "N", "Si", "N", "N", "Si", "N", "Mo", "N", "Si", "N", "N", "Si", "N", "Mo", "N", "Si", "N", "N", "Si", "N", "Mo", "N", "Si", "N", "N", "Si", "N", "Mo", "N", "Si", "N", "N", "Si", "N", "Mo", "N", "Si", "N", "Hf", "Hf", "S", "S", "S", "S", "S", "S", "Hf", "Hf", "S", "S", "S", "S", "S", "S", "Hf", "Hf", "S", "S", "S", "S", "S", "S", "Hf", "Hf", "S", "S", "S", "S", "S", "S", "Hf", "Hf", "S", "S", "S", "S", "S", "S"], "cell": [[8.742727, 0.0, 0.0], [-2.94542, 10.212564, 0.0], [0.0, 0.0, 30.023712]], "positions": [[2.893456, 6.808377, 7.0], [4.353176, 5.957329, 7.495911], [4.353176, 5.957329, 9.231317], [4.34798, 7.659423, 10.478702], [4.353176, 5.957329, 11.726088], [4.353176, 5.957329, 13.461494], [2.893456, 6.808377, 13.957404], [4.358372, 4.255236, 7.0], [5.818092, 3.404188, 7.495911], [5.818092, 3.404188, 9.231317], [5.812896, 5.106282, 10.478702], [5.818092, 3.404188, 11.726088], [5.818092, 3.404188, 13.461494], [4.358372, 4.255236, 13.957404], [5.823288, 1.702094, 7.0], [7.283007, 0.851047, 7.495911], [7.283007, 0.851047, 9.231317], [7.277811, 2.553141, 10.478702], [7.283007, 0.851047, 11.726088], [7.283007, 0.851047, 13.461494], [5.823288, 1.702094, 13.957404], [-0.020786, 6.808377, 7.0], [1.438934, 5.957329, 7.495911], [1.438934, 5.957329, 9.231317], [1.433738, 7.659423, 10.478702], [1.438934, 5.957329, 11.726088], [1.438934, 5.957329, 13.461494], [-0.020786, 6.808377, 13.957404], [1.44413, 4.255236, 7.0], [2.903849, 3.404188, 7.495911], [2.903849, 3.404188, 9.231317], [2.898653, 5.106282, 10.478702], [2.903849, 3.404188, 11.726088], [2.903849, 3.404188, 13.461494], [1.44413, 4.255236, 13.957404], [2.909045, 1.702094, 7.0], [4.368765, 0.851047, 7.495911], [4.368765, 0.851047, 9.231317], [4.363569, 2.553141, 10.478702], [4.368765, 0.851047, 11.726088], [4.368765, 0.851047, 13.461494], [2.909045, 1.702094, 13.957404], [1.428541, 9.361518, 7.0], [2.88826, 8.51047, 7.495911], [2.88826, 8.51047, 9.231317], [5.828485, 0.0, 10.478702], [2.88826, 8.51047, 11.726088], [2.88826, 8.51047, 13.461494], [1.428541, 9.361518, 13.957404], [5.807699, 6.808377, 7.0], [-1.475309, 5.957329, 7.495911], [-1.475309, 5.957329, 9.231317], [-1.480504, 7.659423, 10.478702], [-1.475309, 5.957329, 11.726088], [-1.475309, 5.957329, 13.461494], [5.807699, 6.808377, 13.957404], [7.272614, 4.255236, 7.0], [-0.010393, 3.404188, 7.495911], [-0.010393, 3.404188, 9.231317], [-0.015589, 5.106282, 10.478702], [-0.010393, 3.404188, 11.726088], [-0.010393, 3.404188, 13.461494], [7.272614, 4.255236, 13.957404], [-0.005197, 1.702094, 7.0], [1.454523, 0.851047, 7.495911], [1.454523, 0.851047, 9.231317], [1.449327, 2.553141, 10.478702], [1.454523, 0.851047, 11.726088], [1.454523, 0.851047, 13.461494], [-0.005197, 1.702094, 13.957404], [-1.485701, 9.361518, 7.0], [-0.025982, 8.51047, 7.495911], [-0.025982, 8.51047, 9.231317], [2.914242, 0.0, 10.478702], [-0.025982, 8.51047, 11.726088], [-0.025982, 8.51047, 13.461494], [-1.485701, 9.361518, 13.957404], [4.342783, 9.361518, 7.0], [5.802503, 8.51047, 7.495911], [5.802503, 8.51047, 9.231317], [0.0, 0.0, 10.478702], [5.802503, 8.51047, 11.726088], [5.802503, 8.51047, 13.461494], [4.342783, 9.361518, 13.957404], [1.415372, 6.253938, 18.711459], [4.332867, 5.232494, 21.464658], [5.199956, 4.022234, 17.161227], [2.869705, 7.274734, 20.563776], [2.878534, 4.211696, 19.61234], [3.460624, 6.449946, 17.152404], [2.287615, 5.036485, 23.023712], [3.474996, 3.379171, 23.01489], [4.342085, 2.168912, 18.711459], [7.25958, 1.147468, 21.464658], [5.18125, 10.149773, 17.161227], [5.796418, 3.189709, 20.563776], [2.859827, 10.339235, 19.61234], [6.387338, 2.36492, 17.152404], [5.214328, 0.951459, 23.023712], [3.456289, 9.50671, 23.01489], [7.250092, 4.211425, 18.711459], [1.42486, 3.189981, 21.464658], [2.29195, 1.979721, 17.161227], [-0.038302, 5.232222, 20.563776], [-0.029473, 2.169183, 19.61234], [0.552618, 4.407433, 17.152404], [8.122335, 2.993972, 23.023712], [0.566989, 1.336658, 23.01489], [-1.511342, 10.338963, 18.711459], [1.406153, 9.31752, 21.464658], [2.273243, 8.10726, 17.161227], [2.888412, 1.147196, 20.563776], [-0.048179, 8.296722, 19.61234], [3.479331, 0.322407, 17.152404], [-0.639099, 9.121511, 23.023712], [0.548283, 7.464197, 23.01489], [4.323379, 8.29645, 18.711459], [-1.501853, 7.275007, 21.464658], [-0.634764, 6.064747, 17.161227], [5.777712, 9.317247, 20.563776], [5.786541, 6.254209, 19.61234], [6.368631, 8.492459, 17.152404], [5.195622, 7.078998, 23.023712], [6.383003, 5.421684, 23.01489]]}, "relaxed": {"symbols": ["N", "Si", "N", "Mo", "N", "Si", "N", "N", "Si", "N", "Mo", "N", "Si", "N", "N", "Si", "N", "Mo", "N", "Si", "N", "N", "Si", "N", "Mo", "N", "Si", "N", "N", "Si", "N", "Mo", "N", "Si", "N", "N", "Si", "N", "Mo", "N", "Si", "N", "N", "Si", "N", "Mo", "N", "Si", "N", "N", "Si", "N", "Mo", "N", "Si", "N", "N", "Si", "N", "Mo", "N", "Si", "N", "N", "Si", "N", "Mo", "N", "Si", "N", "N", "Si", "N", "Mo", "N", "Si", "N", "N", "Si", "N", "Mo", "N", "Si", "N", "Hf", "Hf", "S", "S", "S", "S", "S", "S", "Hf", "Hf", "S", "S", "S", "S", "S", "S", "Hf", "Hf", "S", "S", "S", "S", "S", "S", "Hf", "Hf", "S", "S", "S", "S", "S", "S", "Hf", "Hf", "S", "S", "S", "S", "S", "S"], "cell": [[8.742727, 0.0, 0.0], [-2.94542, 10.212564, 0.0], [0.0, 0.0, 30.109585]], "positions": [[2.895089, 6.814419, 7.000271], [4.35324, 5.958168, 7.48082], [4.352385, 5.953088, 9.218232], [4.34622, 7.65321, 10.454972], [4.351998, 5.953715, 11.690719], [4.352541, 5.957937, 13.428226], [2.893356, 6.815217, 13.899947], [4.360108, 4.261357, 7.00027], [5.818188, 3.405016, 7.481051], [5.817355, 3.399841, 9.218568], [5.811088, 5.10015, 10.455473], [5.817364, 3.400424, 11.691476], [5.817182, 3.404902, 13.428108], [4.357961, 4.261206, 13.901002], [5.825058, 1.708264, 7.000266], [7.283034, 0.851931, 7.481278], [7.28207, 0.846561, 9.218938], [7.275913, 2.546493, 10.455932], [7.281747, 0.846243, 11.693859], [7.28257, 0.851274, 13.432517], [5.822382, 1.707538, 13.904368], [-0.019523, 6.814467, 7.000082], [1.438707, 5.958088, 7.480381], [1.43699, 5.95283, 9.217687], [1.431464, 7.653631, 10.453675], [1.437386, 5.953553, 11.687634], [1.439031, 5.9587, 13.42289], [-0.016716, 6.815817, 13.904627], [1.445436, 4.261253, 7.0], [2.903727, 3.404944, 7.480197], [2.902238, 3.399597, 9.217455], [2.896849, 5.100132, 10.453335], [2.902526, 3.399962, 11.687699], [2.90365, 3.405447, 13.424009], [1.447859, 4.262835, 13.900738], [2.91044, 1.708054, 7.000024], [4.368739, 0.851844, 7.480336], [4.367511, 0.846518, 9.217586], [4.3618, 2.546901, 10.45361], [4.367519, 0.847074, 11.688073], [4.368304, 0.850863, 13.424628], [2.912164, 1.708754, 13.900124], [1.430022, 9.367471, 7.000461], [2.88832, 8.511262, 7.480629], [2.887292, 8.506174, 9.217962], [2.881456, 10.206411, 10.454347], [2.88727, 8.506944, 11.689393], [2.88684, 8.511438, 13.426336], [1.4302, 9.368267, 13.900241], [5.809377, 6.814629, 7.000812], [-1.475425, 5.95825, 7.481449], [-1.476858, 5.952854, 9.219186], [-1.482786, 7.652825, 10.456116], [-1.477157, 5.952357, 11.694497], [-1.475664, 5.958129, 13.43332], [5.808343, 6.813222, 13.911697], [7.274201, 4.261531, 7.000768], [-0.010578, 3.405065, 7.481194], [-0.012378, 3.399672, 9.218877], [-0.018258, 5.099757, 10.455348], [-0.013066, 3.40006, 11.693495], [-0.010434, 3.404898, 13.431881], [7.273525, 4.260688, 13.915939], [-0.003769, 1.708314, 7.000721], [1.454317, 0.851815, 7.480854], [1.45242, 0.846522, 9.218439], [1.446665, 2.547052, 10.454649], [1.452367, 0.847437, 11.691168], [1.45415, 0.853054, 13.427888], [-0.003287, 1.708735, 13.911976], [-1.484376, 9.367652, 7.000275], [-0.026261, 8.511228, 7.480652], [-0.028135, 8.505867, 9.218141], [-0.033632, 10.206435, 10.454066], [-0.028158, 8.506968, 11.690536], [-0.025578, 8.512557, 13.427747], [-1.483295, 9.369997, 13.909244], [4.344517, 9.367722, 7.000454], [5.802449, 8.511391, 7.481469], [5.801339, 8.505916, 9.219172], [5.795073, 10.205997, 10.456019], [5.80098, 8.505864, 11.693922], [5.802481, 8.510365, 13.431894], [4.343073, 9.365193, 13.909746], [1.413706, 6.254563, 18.756454], [4.332734, 5.233318, 21.541802], [5.20115, 4.036874, 17.203453], [2.867432, 7.275639, 20.62165], [2.877859, 4.212676, 19.677649], [3.470227, 6.424034, 17.201143], [2.282068, 5.054959, 23.108342], [3.480732, 3.364597, 23.10315], [4.344683, 2.169268, 18.758991], [7.259519, 1.147842, 21.540948], [5.18584, 10.171559, 17.200655], [5.795416, 3.189124, 20.626159], [5.805554, 0.125922, 19.673667], [6.40437, 2.349326, 17.206492], [5.208717, 0.968043, 23.105916], [3.461169, 9.489623, 23.098161], [7.249814, 4.212687, 18.766899], [1.425593, 3.189906, 21.542605], [2.288139, 2.001787, 17.207939], [-0.035371, 5.234574, 20.62577], [-0.028983, 2.168362, 19.678161], [0.552363, 4.388242, 17.198625], [-0.625356, 3.01215, 23.108329], [0.57015, 1.319328, 23.101746], [1.43632, 0.126305, 18.757729], [1.406537, 9.317997, 21.538684], [2.274487, 8.117651, 17.183751], [2.890608, 1.148028, 20.622772], [-0.047119, 8.296703, 19.671885], [3.485057, 0.309942, 17.181441], [-0.643768, 9.14083, 23.104509], [0.554754, 7.449448, 23.098704], [4.323292, 8.297724, 18.757844], [-1.501081, 7.275402, 21.540936], [-0.64886, 6.077836, 17.204995], [5.778393, 9.319383, 20.623282], [5.787007, 6.256034, 19.678081], [-2.374088, 8.469918, 17.190955], [5.19106, 7.096109, 23.109585], [6.388919, 5.404999, 23.102632]]}}, "notes_on_the_results": {"warnings": ["One barrier is too near zero for this method to settle the type of alignment."]}, "run_times": ["r²SCAN+rVV10 relaxation of a free sheet in VASP, on 11×11 k-points (7 atoms): 274 s on 16 vCPUs (AMD EPYC).", "r²SCAN and HSE06 bands of a free sheet in VASP, on 18×18 k-points (7 atoms): 652 s on 16 vCPUs (AMD EPYC).", "r²SCAN bands of a free sheet with spin–orbit coupling in VASP, on 36×36 k-points (7 atoms): 865 s on 16 vCPUs (AMD EPYC).", "r²SCAN+rVV10 relaxation of a free sheet in VASP, on 9×6 k-points (8 atoms): 1,474 s on 16 vCPUs (AMD EPYC).", "r²SCAN and HSE06 bands of a free sheet in VASP, on 14×10 k-points (8 atoms): 429 s on 60 vCPUs (Intel Xeon).", "r²SCAN bands of a free sheet with spin–orbit coupling in VASP, on 14×10 k-points (8 atoms): 334 s on 60 vCPUs (AMD EPYC).", "r²SCAN+rVV10 search for the stack's spacing in VASP, on 3×2 k-points (124 atoms): 3,795 s on 60 vCPUs (AMD EPYC).", "r²SCAN+rVV10 relaxation of the stack in VASP, on 3×2 k-points, 2 runs (124 atoms): 1,826 to 2,584 s each on 60 vCPUs (AMD EPYC).", "r²SCAN+rVV10 energy and dipole of the stack in VASP, on 3×2 k-points (124 atoms): 2,140 s on 60 vCPUs (AMD EPYC).", "r²SCAN+rVV10 energy and dipole of the stack's lower sheet in VASP, on 3×2 k-points (84 atoms): 1,655 s on 60 vCPUs (AMD EPYC).", "r²SCAN+rVV10 energy and dipole of the stack's upper sheet in VASP, on 3×2 k-points (40 atoms): 652 s on 60 vCPUs (AMD EPYC)."]}